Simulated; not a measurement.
{"formula": "MnGeS3", "space_group": "P2_1/c", "property": "effective masses", "method": {"name": "r²SCAN+rVV10 without spin–orbit coupling or phonons, as the bare bands' conductivity masses, averaged over each edge's carriers at 300 K", "program": "The DFT code and BoltzTraP2 26.3.1"}, "notes": ["The layers lie in the bc plane.", "A carrier's mass is the harmonic mean over directions.", "The distance to the next band is the least at one k-point, among the states within 0.1 eV of the edge.", "The moments are held in their order, which a real crystal may have lost at 300 K. Another order, even of nearly the same energy, can halve or double a heavy mass.", "Values are capped at 50 mₑ. A heavier mass is only rough, and the interpolation's noise can make it far too light.", "The remaining notes are on the crystal's structure and ground state.", "A non-collinear magnetic order, of which none was calculated, may be lower.", "Without a U, the gap in r²SCAN+rVV10 of a compound with moments on an open d shell can be several times too narrow.", "r²SCAN+rVV10 can choose the wrong magnetic order, or give one to a crystal that really has none."], "caution": "Some of these results are doubtful; see the notes after them.", "values": {"electron_mass_mₑ": 3.2, "electron_masses_by_direction_mₑ": {"at 10° from the normal to the ab plane": 1.8, "along b": 4.6, "at 10° from a": 5.9}, "electron_mass_within_layers_mₑ": 2.7, "electron_density_of_states_mass_mₑ": 5.9, "effective_density_of_conduction_states_at_300_K_per_cm3": 3.6e+20, "distance_to_the_next_conduction_band_of_its_spin_eV": 0.0, "hole_mass_mₑ": 2.3, "hole_masses_by_direction_mₑ": {"along c": 1.2, "along b": 2.2, "normal to the bc plane": "over 50"}, "hole_mass_within_layers_mₑ": 1.5, "hole_density_of_states_mass_mₑ": 3.2, "effective_density_of_valence_states_at_300_K_per_cm3": 1.4e+20, "distance_to_the_next_valence_band_of_its_spin_eV": 0.0}, "structure": {"cell": {"a": 8.57, "b": 8.349, "c": 6.698, "beta": 93.41}, "sites": [["Mn", "4e", 0.011, 0.066, 0.2147], ["Ge", "4e", 0.3041, 0.6971, 0.4934], ["S", "4e", 0.0816, 0.6631, 0.9577], ["S", "4e", 0.2148, 0.0532, 0.9764], ["S", "4e", 0.4651, 0.7544, 0.7534]], "relaxed_in": "r²SCAN+rVV10", "starting_structure": "a calculated one from the Open Quantum Materials Database"}, "ground_state": {"method": "r²SCAN+rVV10", "program": "dft", "energy_above_hull_meV_per_atom": 62, "magnetic_order": "antiferromagnetic"}, "notes_on_the_results": {"notes": ["Two bands of one spin meet at the conduction bottom, to within 5 meV.", "Holes: 1.16 mₑ along c, 2.22 along b and 51 normal to the bc plane, with a harmonic mean of 2.25. Within the layers the mass runs from 1.16 mₑ along c to 2.22 along b, with a harmonic mean of 1.52. Their density-of-states mass, with all bands and valleys, is 3.20 mₑ. At the edge's own wavevector, the next band of its spin lies 0.02 eV lower. Among the states within 0.1 eV of the edge, that vertical distance falls to zero.", "The magnetic cell is twice as large as the crystal's primitive cell. That folds the bands, so the next band can be the same one, brought from another wavevector.", "The remaining notes are on the crystal's structure and ground state.", "The crystal's relaxation moved far from the starting structure."], "on_the_method": {"known_error": "We have no test on magnets or on bands as narrow as its electrons', whose masses depend strongly on the functional, and whose real carriers often hop as small polarons."}}, "run_times": {"this_property": ["r²SCAN+rVV10 single point with band energies, 9 runs (40 atoms, 48 k-points, spin-polarised): from 30 s (bands at 2 k-points) to 5.4 min (bands at 160 k-points) on 16 vCPUs (AMD EPYC), summing to 29 min.", "BoltzTraP2, band interpolation and Boltzmann transport (40 atoms, 24 bands, 542 irreducible k-points): 13 s on 4 vCPUs (AMD EPYC).", "Together these used 7.8 vCPU-hours."]}}